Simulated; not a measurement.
{"formula": "ZrFePt6", "space_group": "P4/mmm", "property": "plasma frequency and Fermi velocity", "method": {"name": "r²SCAN", "program": "The DFT code and BoltzTraP2 26.3.1", "known_error": "In our tests on 28 metals, its plasma frequencies missed the measured ones by 13% in the median and were mostly too high, most of all in the magnets Fe and FeSn, at 1.7 and 2.6 times the measured."}, "notes": ["BoltzTraP2 interpolated the bands from 7055 irreducible k-points. The sums over the Fermi surface are at 300 K, without spin–orbit coupling, averaged over magnetic domains. The plasma frequency is Drude's, unscreened. All electrons are taken to have one mean free path λ, which isn't calculated. Correlations that make electrons heavier are left out.", "These are the figures of the magnetic order that is given, and can change much with that order.", "The remaining notes are on the crystal's structure and ground state.", "r²SCAN puts the magnetic metals Cr, Fe and Co too low in energy beside many of their compounds, so one that has been made can seem unstable, most of all where that element is among its competing phases.", "r²SCAN can give a metal moments that are too large, or that the real one lacks, and can choose the wrong order."], "values": {"plasma_frequency_eV": 2.98, "rms_fermi_velocity_1e5_m_per_s": 3.33, "resistivity_times_mean_free_path_1e-16_ohm_m2": 20.9, "lowest_plasma_frequency_eV": 2.94, "highest_plasma_frequency_eV": 3.01, "resistivity_times_mean_free_path_along_best_axis_1e-16_ohm_m2": 19.9, "resistivity_times_mean_free_path_along_worst_axis_1e-16_ohm_m2": 23.2}, "structure": {"cell": {"a": 3.962, "c": 7.887}, "sites": [["Zr", "1a", 0, 0, 0], ["Fe", "1b", 0, 0, 0.5], ["Pt", "1c", 0.5, 0.5, 0], ["Pt", "1d", 0.5, 0.5, 0.5], ["Pt", "4i", 0, 0.5, 0.2568]], "relaxed_in": "r²SCAN", "starting_structure": "a calculated one from the Alexandria database"}, "ground_state": {"method": "r²SCAN", "program": "dft", "energy_above_hull_meV_per_atom": 2, "magnetic_order": "antiferromagnetic"}, "notes_on_the_results": {"notes": ["The plasma frequency is 3.01 eV in the ab plane and 2.94 along c, with a root mean square of 2.98. On their own k-mesh, these sums have 0.48 states per eV and atom at the Fermi level.", "The resistivity times λ is 19.9 × 10⁻¹⁶ Ω m² in the ab plane and 23.2 along c, with a harmonic mean of 20.9."]}, "run_times": {"this_property": ["r²SCAN single point with band energies, 40 runs (16 atoms, 400 k-points, spin-polarised): from 49 s (bands at 324 k-points) to 1.7 min (bands at 320 k-points) on 16 vCPUs, summing to 47 min.", "BoltzTraP2, band interpolation and Boltzmann transport, 5 runs (16 atoms, 22 bands): from 5 s (63 irreducible k-points) to 48 s (2,592 irreducible k-points) on 4 vCPUs (AMD EPYC), summing to 83 s.", "BoltzTraP2, band interpolation and Boltzmann transport (16 atoms, 22 bands, 7,055 irreducible k-points): 4.1 min on 32 vCPUs (AMD EPYC).", "Together these used 15 vCPU-hours."]}}